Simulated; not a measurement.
{"property": "core-level binding energies and their shifts (XPS)", "surface": "hydroxylated monoclinic HfO₂(-111), with 2.3 terminal OH and 2.3 bridging OH per nm²", "species": "What this step leaves on the surface.", "step": "Surface group's replacement, on hydroxylated monoclinic HfO₂(-111), with 2.3 terminal OH and 2.3 bridging OH per nm²: EtSH replaces a surface OH with SEt, releasing H₂O", "equation": "OH* + EtSH → SEt* + H₂O", "notation": "A star marks what is bound to the surface.", "molecules": ["EtSH, ethanethiol", "H₂O, water"], "structure_from": "r²SCAN+rVV10 in our DFT code relaxed it, after a search with a learned potential. In that functional the step's energy is -0.15 eV, where a negative one is downhill. That doesn't show that the step occurs, and the product may have lower forms.", "series": ["Core levels after a step on several surfaces: EtSH replaces a surface OH with SEt, releasing H₂O, changing the surface", "Core levels after a step on hydroxylated monoclinic HfO₂(-111), with 2.3 terminal OH and 2.3 bridging OH per nm²: HY replaces a surface OH with Y, releasing H₂O, changing the molecule HY"], "slab": "The slab was cut from the bulk crystal, with 3 trilayers, of which the lowest is held. Water was split on it, at places that were sought with the learned potential PET-MAD and ranked in r²SCAN+rVV10. Its back has the same ending, which is held too. Here its cell has 77 O, 36 Hf, 16 H, 2 C and S in all, on 1.31 nm², which makes 0.76 of the added species per nm². A terminal OH can lean over to bridge two Hf at almost no change of energy, so an adsorbate can move it. On the like face of ZrO₂ every OH is bridging.", "definition": "A binding energy is the energy that takes one electron out of that atom's core shell, with the other electrons relaxed and the nuclei held, as in the main line of an X-ray photoelectron spectrum (XPS). It counts from the clean face's vacuum level, with the substrate's own lines held where they are on the clean face, as spectra are aligned in practice. A measured spectrum counts from the sample's Fermi level, and so lies several eV lower, so it's the distances between the lines here, the substrate's included, that compare with one. A shift is this line less the other, so that a positive one is a higher binding energy. Its initial-state part is the change in the depth of the shell's Kohn–Sham level without a hole, and its final-state part is the rest, which is negative where the hole is better screened. Satellites, multiplets and vibrations are left out.", "method": "Plane-wave PAW DFT in VASP 6.6.1, in r²SCAN, HSE06 and PBEsol, all on that one structure, with a cutoff of 450 eV, real-space projectors, Gaussian smearing of 0.05 eV, the Γ point, and the Coulomb kernel cut off across the vacuum. The PAW files are O, Hf_sv_GW, H, C and S_GW. Each energy is the difference of two self-consistent total energies, with and without the hole (ΔSCF). The hole is spherical and has no spin, and the rest of the core is frozen. The runs have no spin. The electron leaves the slab. Our own classical correction turns the thin slab, with a hole in every cell, into a thick solid with one hole. It treats the hole as a charge in a layered dielectric (after Komsa and Pasquarello, Phys. Rev. Lett. 110, 095505, 2013), whose permittivity is the slab's own answer to a field in r²SCAN. With a hole the bands' fillings are held, with few or no empty bands, so VASP's warnings of too few bands and of their order are expected. The energy is minimised until a step gains under 3 meV, or for at most 16 steps (twice, if those still gain over 30), in PBEsol from the ground state's orbitals, and then in each other functional from the last one's. That aims at the state which grows out of the ground state, though where the hole pulls an empty level down, electrons can drift into it. Charges are Bader's, from critic2, and count the hole's own. They're only a rough guide to a shift, since a hole makes its atom's basin swell, and the border between two atoms of one element moves easily. So a species' gain of Bader electrons overstates what the hole draws from the slab, most of all where its atom is bonded to the surface. A bond here is a distance within about 0.4 Å of the sum of two covalent radii.", "scale": "The calculation gives only differences, so each functional is made to match one measured line of each element, which no shift depends on: S 2p3/2 at 170.2 eV in H2S gas (as given by Jolly, 1980); C 1s at 290.84 eV in CH4 gas (as given by Wang and Chong, 2025); Hf 4f7/2 at 14.2 eV from the Fermi level in hafnium (as given by the X-Ray Data Booklet), with HSE06 made to match r²SCAN on HfCl4 gas instead; O 1s at 539.9 eV in H2O gas (as given by Ozaki et al., 2016). ", "known_errors": "Our lab check was on OH, water and small molecules on oxides, half of them on TiO₂. r²SCAN missed 14 measured shifts between two lines of one element in one sample by 0.30 eV on average, or 11% of their mean size (HSE06 by 0.31 eV and PBEsol by 0.29 eV), and by 1.1 at most, and had the right sign in 14 of the 14 of 0.2 eV or more. It missed 4 distances between lines of unlike elements by 0.34 eV on average, or 0.16% (HSE06 by 0.26 eV and PBEsol by 0.53 eV), and by 0.5 at most. That met our own marks. It had no case like this one, with such a species on this sort of substrate, so these values' errors may be larger. A transition metal's own line in a compound is less sure: r²SCAN missed 6 measured shifts of Ti, Cr, Fe and Co between gases by 0.45 eV on average, or 18% (HSE06 by 0.30 eV). The scale of Hf is set in a metallic crystal, and carries over to other materials less well. On such scales r²SCAN's binding energies of gases were off from measurements by -0.1 to +0.1 eV for Sn, -1.2 to -0.3 eV for Ti, -1.1 to -0.3 eV for Cr, +0.3 to +0.4 eV for Fe and +0.2 to +0.9 eV for Co (at most 0.3%), and no other element was tested. A distance between such a line and another element's has that error too, and shifts between like compounds should be surer. On the molecules by which we chose the PAW files, r²SCAN's shifts differed on average from those of all-electron PySCF, whose whole core relaxes, by 0.29 eV for S (6%; 6 molecules; 0.05 eV in the final-state part alone), 0.05 eV for C (1%; 10 molecules; 0.03 eV in the final-state part alone), 0.04 eV for Hf (2%; 3 molecules; 0.25 eV in the final-state part alone) and 0.03 eV for O (2%; 8 molecules; 0.05 eV in the final-state part alone). In tests on a few insulators and semiconductors, a line moved by 0.03 eV on average and 0.16 at most with the holes twice as far apart, at the same coverage (21 holes, in PBEsol); by 0.03 eV on average and 0.10 at most with a thicker slab (9 holes, in PBEsol); by 0.01 eV on average and 0.08 at most with a finer k-mesh (15 holes, in PBEsol); by 0.03 eV on average and 0.13 at most with a cutoff of 600 eV and exact projectors (9 holes, in r²SCAN). Between our thin slabs of one compound, the distance of the substrate's own lines from each other varies by up to about 0.4 eV (0.7 in SrTiO₃). No shift of a surface species from a free molecule was checked against measurements, and such a one also has the error of the face's vacuum level. The lines are for this coverage, and include the field of the species in the other cells. In three PBEsol tests outside metals, a quarter of the coverage moved a line by 0.14 to 0.37 eV, or 14 to 27% of the species' change to the vacuum level. A line also depends on its structure: bonds 0.02 Å shorter moved one molecule's Hf 4f by 0.22 eV.", "substrate": {"about": "Its own lines are of a hole on one atom near the clean slab's middle, which is only 5 Å under its outermost atoms, moved by their initial-state shifts to the mean of that element's atoms there.", "binding_energy_eV": {"Hf 4f7/2": {"r²SCAN": 21.33, "HSE06": 21.31, "PBEsol": 20.97}, "O 1s": {"r²SCAN": 535.2, "HSE06": 535.2, "PBEsol": 535.35}}, "standard_deviation_of_those_atoms'_levels_in_r²SCAN_eV": {"Hf": 0.05, "O": 0.21}, "electronic_permittivity_in_the_slab's_middle_in_r²SCAN": 4.5, "change_of_the_vacuum_level_from_the_clean_face's_in_r²SCAN_eV": -0.15}, "lines": [{"line": "S 2p3/2", "atom": "S1", "which_is": "S in C2H5S, bonded to C, and to 2 Hf of the surface", "atoms_like_it_with_itself": 1, "bond_lengths_ang": {"C": [1.83], "surface Hf": [2.64, 2.77]}, "height_over_the_clean_face's_outermost_heavy_atom_ang": 0.3, "binding_energy_eV": {"r²SCAN": 166.56, "HSE06": 166.61, "PBEsol": 166.67}, "shifts": [{"from": "free EtSH's S bonded to H and C", "eV": {"r²SCAN": -2.61, "HSE06": -2.58, "PBEsol": -2.55}, "initial-state_part_in_r²SCAN_eV": -0.38, "final-state_part_in_r²SCAN_eV": -2.23}], "in_r²SCAN": {"bader_charge_without_and_with_the_hole_e": [-0.62, -0.35], "species'_gain_of_bader_electrons_with_the_hole": 0.34, "correction_for_the_hole's_images_already_included_eV": 2.52}}, {"line": "C 1s", "atom": "C2", "which_is": "C in C2H5S, bonded to 2 H, C and S", "atoms_like_it_with_itself": 1, "bond_lengths_ang": {"H": [1.09, 1.09], "C": [1.52], "S": [1.83]}, "height_over_the_clean_face's_outermost_heavy_atom_ang": 1.3, "binding_energy_eV": {"r²SCAN": 289.7, "HSE06": 289.75, "PBEsol": 289.71}, "shifts": [{"from": "free EtSH's C bonded to 2 H, C and S", "eV": {"r²SCAN": -1.83, "HSE06": -1.81, "PBEsol": -1.88}, "initial-state_part_in_r²SCAN_eV": -0.27, "final-state_part_in_r²SCAN_eV": -1.56}], "in_r²SCAN": {"bader_charge_without_and_with_the_hole_e": [-0.08, -1.09], "species'_gain_of_bader_electrons_with_the_hole": 0.24, "correction_for_the_hole's_images_already_included_eV": 2.66}}, {"line": "C 1s", "atom": "C3", "which_is": "C in C2H5S, bonded to 3 H and C", "atoms_like_it_with_itself": 1, "bond_lengths_ang": {"H": [1.09, 1.09, 1.09], "C": [1.52]}, "height_over_the_clean_face's_outermost_heavy_atom_ang": 1.4, "binding_energy_eV": {"r²SCAN": 289.66, "HSE06": 289.68, "PBEsol": 289.62}, "shifts": [{"from": "free EtSH's C bonded to 3 H and C", "eV": {"r²SCAN": -1.24, "HSE06": -1.23, "PBEsol": -1.3}, "initial-state_part_in_r²SCAN_eV": 0.11, "final-state_part_in_r²SCAN_eV": -1.35}], "in_r²SCAN": {"bader_charge_without_and_with_the_hole_e": [0.06, -1.09], "species'_gain_of_bader_electrons_with_the_hole": 0.17, "correction_for_the_hole's_images_already_included_eV": 2.71}}, {"line": "Hf 4f7/2", "atom": "Hf4", "which_is": "surface Hf bonded to 6 O, and to S of the species", "atoms_like_it_with_itself": 2, "bond_lengths_ang": {"O": [2.06, 2.15, 2.15, 2.16, 2.16, 2.21], "species S": [2.64]}, "height_over_the_clean_face's_outermost_heavy_atom_ang": -2.0, "binding_energy_eV": {"r²SCAN": 21.29, "HSE06": 21.29, "PBEsol": 20.94}, "shifts": [{"from": "the substrate's own line", "eV": {"r²SCAN": -0.03, "HSE06": -0.02, "PBEsol": -0.03}, "initial-state_part_in_r²SCAN_eV": 0.04, "final-state_part_in_r²SCAN_eV": -0.07}], "in_r²SCAN": {"bader_charge_without_and_with_the_hole_e": [2.58, 2.65], "range_of_the_like_atoms'_initial-state_shifts_from_this_one_eV": [0.0, 0.06], "correction_for_the_hole's_images_already_included_eV": 2.31}}], "agreement_of_the_functionals": {"shifts_whose_sign_they_agree_on": 3, "shifts_whose_sign_they_disagree_on": 0, "other_shifts_within_0.1_eV_of_zero_in_one_or_more": 1, "their_mean_span": "0.06 eV, or 4% of the shifts' mean size"}, "clean_face's_top_atoms'_binding_energies_in_r²SCAN_eV": ["Hf bonded to 7 O, 1.9 Å deep: 21.28", "Hf bonded to 7 O, 2.2 Å deep: 21.59", "Hf bonded to 6 O, 1.9 Å deep: 21.52"], "structure": {"about": "In Å, with z along the outward normal. The atoms with lines are numbered, and the rest of the species and the slab's nearest atoms follow.", "cell_ang": [[11.87, 0.0, 0.0], [-4.945, 11.033, 0.0], [0.0, 0.0, 24.0]], "atoms": ["S1 0.00 0.00 0.00", "C2 -0.86 1.25 1.03", "C3 -2.36 1.03 1.13", "Hf4 -0.97 -0.77 -2.33", "H -2.79 1.68 1.89", "H -2.84 1.28 0.18", "H -2.59 -0.01 1.39", "H -0.63 2.24 0.63", "H -0.40 1.17 2.01", "O -2.91 -1.34 -1.91", "O -2.13 1.04 -2.25", "O 1.06 -1.31 -1.91", "O 0.23 0.82 -3.17", "O -0.65 -2.82 -2.95", "O -1.40 -0.81 -4.50", "O -1.94 3.60 -0.96", "H -1.42 4.36 -0.57", "O 0.89 2.66 -1.49", "O -4.55 2.46 -1.64", "Hf 1.91 0.72 -1.87", "Hf -4.12 0.44 -2.21", "Hf -0.87 2.62 -2.58", "Hf -0.27 -2.67 -5.05", "H -2.11 -3.28 -0.35", "H -6.09 2.24 0.23", "Hf -0.11 0.74 -5.31", "Hf 1.47 -3.29 -2.27"]}, "run_times": ["the ground state of a slab in VASP, in PBEsol and then r²SCAN and then HSE06, with its answer to a field (132 atoms): 4,503 s on 16 vCPUs (Intel Xeon).", "a core hole of a slab in VASP, in PBEsol and then r²SCAN and then HSE06, 4 runs (132 atoms): 1,456 to 2,771 s each on 16 vCPUs (AMD EPYC, Intel Xeon)."]}